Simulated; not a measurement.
{"formula": "Ba2LuInSe5", "space_group": "Cmc2_1", "property": "spontaneous polarisation and its reversal", "method": {"name": "r²SCAN+rVV10, with a search for a non-polar structure from which the Berry phase could be followed, at 0 K", "program": "The DFT code, with our own scripts for that search", "known_error": "In our tests on eight crystals a second program repeated the reference's energy within about 4 meV per atom, but those references all had sound paths to their crystals, and lay less than 200 meV per atom above them."}, "notes": ["The reference was relaxed with its symmetry held, and is given with its own axes, origin and order of sites.", "The search went on to far references, which take a large shear, or a shift of over 1.2 Å for some atom or 0.56 Å as a root mean square.", "Of two far references that were found, DFT was given only the one that a learned potential, PET-OMat, chose after relaxing each itself. No value here is the potential's.", "References were sought only in the crystal's primitive cell. An antipolar order that needs a larger cell wasn't tried, and could lie far lower, even below the crystal.", "The remaining notes are on the crystal's structure and ground state.", "The gap in r²SCAN+rVV10 is typically 20 to 30% too narrow, by our tests."], "caution": "Some of these results are doubtful; see the notes after them.", "values": {"spontaneous_polarisation_μC_per_cm2": null, "switching_barrier_upper_bound_meV_per_atom": null, "polar_well_depth_upper_bound_meV_per_atom": null, "ideal_switching_field_upper_bound_MV_per_cm": null, "reference_energy_above_the_crystal_meV_per_atom": 85.5, "reference_structure": {"space_group": "Cmcm", "cell": {"a": 4.293, "b": 19.461, "c": 12.366}, "sites": [["Ba", "8f", 0, 0.3762, 0.0323], ["Lu", "4c", 0, 0.7265, 0.25], ["In", "4c", 0, 0.0047, 0.25], ["Se", "4a", 0, 0, 0], ["Se", "4c", 0, 0.5778, 0.25], ["Se", "4c", 0, 0.8713, 0.25], ["Se", "8f", 0, 0.2131, 0.1073]]}}, "structure": {"cell": {"a": 4.232, "b": 18.725, "c": 13.304}, "sites": [["Ba", "4a", 0, 0.1179, 0], ["Ba", "4a", 0, 0.1337, 0.3692], ["Lu", "4a", 0, 0.211, 0.664], ["In", "4a", 0, 0.4477, 0.2447], ["Se", "4a", 0, 0.052, 0.6304], ["Se", "4a", 0, 0.291, 0.0274], ["Se", "4a", 0, 0.3116, 0.31], ["Se", "4a", 0, 0.3547, 0.6816], ["Se", "4a", 0, 0.4949, 0.9159]], "relaxed_in": "r²SCAN+rVV10", "starting_structure": "a calculated one from the Open Quantum Materials Database"}, "ground_state": {"method": "r²SCAN+rVV10", "program": "dft", "energy_above_hull_meV_per_atom": 0, "magnetic_order": "none"}, "notes_on_the_results": {"notes": ["No polarisation or barrier is given. The reference is a non-polar structure halfway to the reversed crystal, but it has no gap, or one under 0.15 eV, in r²SCAN+rVV10 (whose gaps are usually too narrow). Each atom is taken straight to a nearby place of its kind in the reversed copy, so routes on which a group turns far, and most on which layers slide, aren't tried.", "With no path to it, a reference this high says little of how firmly the crystal is polar, and no depth is given for the polar well.", "A far one, in space group C2/c, lies 232 meV per atom above the crystal. It gives no polarisation, since it has no gap, or one under 0.15 eV, in r²SCAN+rVV10 (whose gaps are usually too narrow)."]}, "run_times": {"this_property": ["r²SCAN+rVV10 relaxation, 4 runs (18 atoms): from 30 s (20 k-points, 10 steps) to 44 s (20 k-points, 11 steps) on 16 vCPUs (Intel Xeon), summing to 2.5 min.", "r²SCAN+rVV10 single point, 2 runs (18 atoms): 32 s (180 k-points) and 39 s (192 k-points) on 16 vCPUs (Intel Xeon).", "r²SCAN+rVV10 single point with band energies, 3 runs (18 atoms, 80 k-points): from 28 s (bands at 19 k-points) to 72 s (bands at 119 k-points) on 16 vCPUs (Intel Xeon), summing to 2.1 min.", "The learned potential PET-OMat, screening of polarisation-switching paths (18 atoms, 2 paths): 14 s on 4 vCPUs (AMD EPYC).", "Together these used 95 vCPU-minutes."]}}